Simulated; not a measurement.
{"formula": "SrRuIrSi2", "space_group": "I-4m2", "property": "optical response and colour of a metal", "method": {"name": "r²SCAN", "program": "dft", "known_error": "In our tests on 21 metals, its reflectance near 633 nm missed the measured one by 4 percentage points in the median, but by 19 to 28 in copper, TiN and AuAl₂, and in an earlier test by 38 in VN."}, "notes": ["The spectrum is that of independent particles, without local fields or spin–orbit coupling. The free electrons' damping isn't calculated, but taken as 0.1 eV. The transitions between bands are smeared by 0.1 eV, and their lifetimes, which would smooth peaks and dips, are left out.", "A reflectance is a flat surface's at normal incidence, and the colour is that of its mirror reflection in daylight. They and ε are means over polarisations. The film is free-standing and has that mean ε, and the sunlight is AM1.5G. The sphere is far smaller than the wavelength, and a value for a range is a mean over photon energy. The dip is the lowest clear local minimum from 390 to 750 nm, and its place is only rough.", "The lowest plasmon is taken as the first energy at which ε₁ rises through zero with an ε₂ under 2, or under 5 if that zero is sharp. The strongest peak of energy loss can lie far higher. Over 8 eV ε₁ often grazes zero, so the plasmon can be many eV wide, and another zero could have counted. Its energy hasn't been tested against measurement."], "values": {"unscreened_plasma_energy_of_free_electrons_eV": 3.96, "least_unscreened_plasma_energy_over_polarisations_eV": 3.46, "polarisation_of_plasmon_and_onset": "along c", "lowest_plasmon_eV": 15.96, "interband_onset_eV": null, "reflectance_percent": {"450 nm": 35, "550 nm": 44, "633 nm": 44, "650 nm": 44}, "permittivity_at_633_nm": {"ε1": 3.9, "ε2": 15}, "dip_in_reflectance": {"wavelength_nm": 460, "reflectance_percent": 35}, "interband_ε2": {"0.5 eV": 22, "0.75 eV": 12, "1 eV": 9.6, "1.25 eV": 15, "1.5 eV": 17, "2 eV": 14, "3 eV": 12, "5 eV": 7.0}, "colour_CIELAB": {"L*": 72, "a*": -1, "b*": 9, "C*": 9}, "sunlight_absorbed_by_an_opaque_piece_percent": 53, "daylight_through_a_10_nm_film_percent": 33, "width_of_hyperbolic_range_eV": 0.0, "absorption_of_a_small_sphere_in_water_um2_per_um3": {"400 to 700 nm": 17, "700 to 1350 nm": 7.8}, "mean_interband_ε2_from_800_to_2500_nm": 14}, "structure": {"cell": {"a": 4.184, "c": 10.329}, "sites": [["Sr", "2a", 0, 0, 0], ["Ru", "2c", 0, 0.5, 0.25], ["Ir", "2d", 0, 0.5, 0.75], ["Si", "4e", 0, 0, 0.3591]], "relaxed_in": "r²SCAN", "starting_structure": "a calculated one from the Alexandria database"}, "ground_state": {"method": "r²SCAN", "program": "dft", "energy_above_hull_meV_per_atom": 0, "magnetic_order": "none"}, "notes_on_the_results": {"notes": ["The free electrons' plasma energy is 3.96 eV (3.5 across c and 4.8 along c). The plasmon is given for light polarised along c, where the crystal conducts best. That polarisation's ε₁ first rises through zero at 1.61 eV, but with an ε₂ of 9.2 that is too damped to count as a plasmon. The lowest zero that is sharp, or has little loss, is the plasmon at 15.96 eV.", "Up to 8 eV, the mean ε₂ of the transitions between bands has local peaks of 18 at 1.4 eV and 12 at 3.0 eV. For light polarised along c, the ε₂ of the transitions between bands is already over 1 at 0.3 eV, the lowest energy that is looked at, so no onset is given. A clear window, in which it stays under 1 just above the plasmon, is looked for only where the plasmon lies under 5 eV.", "At 633 nm, by axis, ε is 4.4 + 17i across c and 2.8 + 9.4i along c. Depending on the polarisation, it reflects 48% across c and 37% along c, a contrast of 11 points.", "Between 0.5 and 5 eV, a small sphere of it in water absorbs with its most prominent peak at 2.52 eV, where its cross-section for each volume is 21 μm² per μm³ and ε is 1.7 + 6.8i for the polarisation that absorbs most. By 5 eV that cross-section has risen further, to 54. The sphere's plasmon needs ε₁ near −3.5 and a small ε₂.", "From 5.91 eV to 7.11 eV, ε₁ is negative for one polarisation and positive for another, and that is the widest of several such stretches. But to count as hyperbolic it has to be larger in size than ε₂ in both, and no such range is 0.05 eV wide. Within that stretch it comes nearest at 6.88 eV, where ε is 1.4 + 5.2i across c and −1.2 + 5.3i along c."]}, "run_times": {"this_property": ["r²SCAN single point with independent-particle optics (5 atoms, 864 k-points, 43 empty bands, k·p interpolation between the k-points): 3.3 min on 4 vCPUs (AMD EPYC)."]}}